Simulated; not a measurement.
{"formula": "SnCl2·2H2O", "space_group": "P2_1/c", "property": "electric field gradients and quadrupole couplings", "method": {"name": "r²SCAN+rVV10", "program": "dft", "known_error": "In our tests on 74 crystals, 83 quadrupole couplings of various elements lay typically 10% from the measured ones, and within 25% four times in five, though small ones can be far off."}, "notes": ["The gradients are for atoms at rest. Vzz is the tensor's principal value of largest size. A coupling is the size of eQVzz/h, for the isotope's tabulated quadrupole moment Q (Stone, IAEA, INDC(NDS)-0833, 2021). A site's number counts its element's sites in the structure's order.", "Spin–orbit coupling is left out, which can move the gradients at and beside Sn. In our tests it moved some heavy elements' by next to nothing, and Bi's in Bi₂Se₃ by over half.", "Our tests had no ²H. Where water or a CH₃, NH₃ or NH₄ group turns, a measured coupling is an average, and can be far smaller.", "The remaining notes are on the crystal's structure and ground state.", "In a crystal of molecules, the gap in r²SCAN+rVV10 was typically 35 to 45% narrower than by G₀W₀ in our tests."], "caution": "Some of these results are doubtful; see the notes after them.", "structure": {"cell": {"a": 8.937, "b": 7.109, "c": 8.811, "beta": 113.43}, "sites": [["Sn", "4e", 0.1231, 0.2481, 0.473], ["O", "4e", 0.395, 0.1678, 0.0891], ["O", "4e", 0.4326, 0.7025, 0.5944], ["H", "4e", 0.3432, 0.7111, 0.038], ["H", "4e", 0.4013, 0.0279, 0.0983], ["H", "4e", 0.4528, 0.1984, 0.0157], ["H", "4e", 0.4905, 0.7476, 0.2067], ["Cl", "4e", 0.1962, 0.5007, 0.2061], ["Cl", "4e", 0.2244, 0.008, 0.324]], "relaxed_in": "r²SCAN+rVV10", "starting_structure": "a calculated one from the Materials Project"}, "values": {"sites": {"Sn": {"Vzz_1e21_V_per_m2": -17.5, "asymmetry": 0.36}, "O1": {"Vzz_1e21_V_per_m2": -9.74, "asymmetry": 0.84, "isotope": "17O", "quadrupole_coupling_size_MHz": 6.03, "highest_NQR_line_MHz": 1.64}, "O2": {"Vzz_1e21_V_per_m2": -12.7, "asymmetry": 0.85, "isotope": "17O", "quadrupole_coupling_size_MHz": 7.85, "highest_NQR_line_MHz": 2.13}, "H1": {"Vzz_1e21_V_per_m2": 3.89, "asymmetry": 0.1, "isotope": "2H", "quadrupole_coupling_size_MHz": 0.269, "highest_NQR_line_MHz": 0.208}, "H2": {"Vzz_1e21_V_per_m2": 2.77, "asymmetry": 0.1, "isotope": "2H", "quadrupole_coupling_size_MHz": 0.192, "highest_NQR_line_MHz": 0.148}, "H3": {"Vzz_1e21_V_per_m2": 2.74, "asymmetry": 0.1, "isotope": "2H", "quadrupole_coupling_size_MHz": 0.189, "highest_NQR_line_MHz": 0.147}, "H4": {"Vzz_1e21_V_per_m2": 3.3, "asymmetry": 0.12, "isotope": "2H", "quadrupole_coupling_size_MHz": 0.228, "highest_NQR_line_MHz": 0.178}, "Cl1": {"Vzz_1e21_V_per_m2": 8.09, "asymmetry": 0.2, "Vzz_axis": "towards a neighbouring Sn", "isotope": "35Cl", "quadrupole_coupling_size_MHz": 16.0, "highest_NQR_line_MHz": 8.05}, "Cl2": {"Vzz_1e21_V_per_m2": 10.6, "asymmetry": 0.41, "Vzz_axis": "towards a neighbouring Sn", "isotope": "35Cl", "quadrupole_coupling_size_MHz": 21.0, "highest_NQR_line_MHz": 10.8}}}, "ground_state": {"method": "r²SCAN+rVV10", "program": "dft", "energy_above_hull_meV_per_atom": 0, "magnetic_order": "none"}, "notes_on_the_results": {"notes": ["By Löwdin's projections, Cl1's p orbital along the axis of Vzz holds 1.72 electrons, and the two across it 1.89 each on average; Cl2's p orbital along the axis of Vzz holds 1.69 electrons, and the two across it 1.90 each on average. These counts move charge from anions to cations, so they compare only between sites with like neighbours, and to about 0.03 electron. In our tests such counts followed large changes of a gradient, but not always those of about 10%.", "Where the asymmetry is near 1, Vzz's sign and axis say little."]}, "run_times": {"this_property": ["r²SCAN+rVV10 single point with electric field gradients (36 atoms, 72 k-points): 8 s on 16 vCPUs (AMD EPYC).", "r²SCAN+rVV10 single point (36 atoms, 72 k-points): 18 s on 16 vCPUs (AMD EPYC).", "Together these used 6.9 vCPU-minutes."]}}